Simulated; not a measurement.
{"formula": "CsRb2PuI8", "space_group": "P2/m", "property": "magnetic ground state among collinear orders", "method": {"name": "r²SCAN+rVV10", "program": "dft", "known_error": "On compounds of Ce, Yb and the actinides in our tests, it told rightly whether a magnet has a net moment or is an antiferromagnet in 29 of 41, and gave moments to 30 of 43 that have no magnetic order."}, "notes": ["The moments are spins alone, and a site's is that within a sphere whose radius is about 0.4 of its atom's shortest bond.", "A label such as I1 counts that element's sites, in the structure's order.", "The values with spin–orbit coupling rest on a further run, with no atom moved and the spins started along c. All the others leave it out. A small change in an actinide's spin doesn't show that the coupling matters little.", "A partly filled 5f shell has several states in r²SCAN, and a calculation can end in one that is up to 0.1 eV per atom above the lowest, with another gap and another ranking of the magnetic orders.", "The moments on plutonium are the spins alone, without the orbital moment, which opposes the spin and is usually as large or larger. The real moments on plutonium, and their order, may be quite different, or they may vanish.", "The fillings of the 5f orbitals in these states weren't compared, so some of the difference between them may not be a coupling of the spins.", "r²SCAN+rVV10 can give a metal moments that are too large, or that the real one lacks, and can choose the wrong order."], "caution": "Some of these results are doubtful; see the notes after them.", "values": {"magnetic_order": "antiferromagnetic", "kind_of_order_is_decided_in_this_method": true, "net_moment_μB_per_formula_unit": 0.0, "site_moments_μB": {"Pu": [4.43, -4.43], "I1": [0.05, -0.05], "I3": [0.05, -0.05]}, "with_spin_orbit": {"sizes_of_spin_moments_μB": {"Pu": 4.24}}, "without_it_on_the_same_k_points": {"sizes_of_spin_moments_μB": {"Pu": 4.42}}, "list_of_orders": [{"order": "the ground state's order (spins opposed in none of the Pu–Pu pairs at 6.48 Å, all at 8.23 Å and none at 10.34 Å)", "energy_meV_per_magnetic_atom": -46}, {"order": "spins opposed in none of the Pu–Pu pairs at 6.48 Å, all at 8.23 Å and all at 10.34 Å", "energy_meV_per_magnetic_atom": -41}, {"order": "spins opposed in all of the Pu–Pu pairs at 6.48 Å, all at 8.23 Å and all at 10.34 Å", "energy_meV_per_magnetic_atom": -41}, {"order": "spins opposed in all of the Pu–Pu pairs at 6.48 Å, all at 8.23 Å and none at 10.34 Å", "energy_meV_per_magnetic_atom": -39}, {"order": "parallel spins", "energy_meV_per_magnetic_atom": 0}]}, "structure": {"cell": {"a": 6.516, "b": 8.076, "c": 10.442, "beta": 108.49}, "sites": [["Cs", "1a", 0, 0, 0], ["Rb", "2n", 0.3336, 0.5, 0.6762], ["Pu", "1c", 0, 0, 0.5], ["I", "2m", 0.3719, 0, 0.7631], ["I", "2n", 0.2469, 0.5, 0.0008], ["I", "4o", 0.1833, 0.2576, 0.3604]], "relaxed_in": "r²SCAN+rVV10", "starting_structure": "a calculated one from the Alexandria database"}, "ground_state": {"method": "r²SCAN+rVV10", "program": "dft", "energy_above_hull_meV_per_atom": 24}, "notes_on_the_results": {"notes": ["By their coarse meshes of k-points, the list's energies can be several meV off.", "Spins are parallel out to 6.52 Å, and opposed in all of the Pu–Pu pairs at 8.08 Å and in all at 10.38 Å. The spins form alternating (010) layers, 8.1 Å apart. With its spins parallel, the net moment is 4.11 μB per formula unit, which counts the spin outside the spheres too.", "This is the lowest state found from eight collinear starts. The list's distances and energies, per Pu, are from rougher runs with fewer k-points, on the structure relaxed from parallel spins. With the two compared states relaxed and with the full k-points, this state lies 71 meV per Pu below parallel spins. The list leaves out further states, from +0.8 up.", "r²SCAN puts the filled 5f levels of plutonium too high and the empty ones too low, which can close a gap. Such salts are usually insulators, so the real crystal may well have a gap."]}}